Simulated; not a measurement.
{"formula": "KNaMnI4", "space_group": "P2_1/m", "property": "magnetic ground state among collinear orders", "method": {"name": "r²SCAN+U+rVV10 (U = 1.7 eV on Mn)", "program": "dft", "known_error": "On oxides and halides with a U in our tests, it told rightly whether a magnet has a net moment or is an antiferromagnet in 158 of 184, missed measured ordered moments by 0.3 μB on average, and gave an order to 10 of 11 that really have none. Its competing phases and elements may have used any of our builds. Put on one zero, their energies agreed within 0.13 meV per atom in nine of ten, but about one magnetic run in fifty ended in another state."}, "notes": ["The moments are spins alone, and a site's is that within a sphere whose radius is about 0.4 of its atom's shortest bond.", "The values with spin–orbit coupling rest on a further run, with no atom moved and the spins started along c. All the others leave it out.", "In our tests on five chlorides and bromides, the gap in r²SCAN with a U was up to 1.5 eV too narrow.", "With spin–orbit coupling a gap in r²SCAN+U+rVV10 is usually too narrow, so it needn't be nearer the real one than the gap without."], "caution": "Some of these results are doubtful; see the notes after them.", "structure": {"cell": {"a": 7.58, "b": 8.075, "c": 9.222, "beta": 106.59}, "sites": [["K", "2e", 0.2161, 0.25, 0.051], ["Na", "2e", 0.2302, 0.25, 0.5619], ["Mn", "2e", 0.7657, 0.25, 0.6784], ["I", "2e", 0.5422, 0.25, 0.3947], ["I", "2e", 0.5726, 0.25, 0.8822], ["I", "4f", -0.011, 0.4946, 0.2682]], "relaxed_in": "r²SCAN+U+rVV10 (U = 1.7 eV on Mn)", "starting_structure": "a calculated one from the Alexandria database"}, "values": {"magnetic_order": "antiferromagnetic", "kind_of_order_is_decided_in_this_method": true, "net_moment_μB_per_formula_unit": 0.0, "site_moments_μB": {"Mn": [4.49, -4.49]}, "with_spin_orbit": {"sizes_of_spin_moments_μB": {"Mn": 4.48}}, "without_it_on_the_same_k_points": {"sizes_of_spin_moments_μB": {"Mn": 4.49}}, "list_of_orders": [{"order": "the ground state's order (spins opposed in half of the Mn–Mn pairs at 5.98 Å, half at 6.81 Å and half at 7.22 Å)", "energy_meV_per_magnetic_atom": -1.0}, {"order": "spins opposed in all of the Mn–Mn pairs at 5.98 Å, none at 6.81 Å and all at 7.22 Å", "energy_meV_per_magnetic_atom": -0.9}, {"order": "spins opposed in all of the Mn–Mn pairs at 5.98 Å, none at 6.81 Å and none at 7.22 Å", "energy_meV_per_magnetic_atom": -0.8}, {"order": "spins opposed in all of the Mn–Mn pairs at 5.98 Å, all at 6.81 Å and all at 7.22 Å", "energy_meV_per_magnetic_atom": -0.6}, {"order": "parallel spins", "energy_meV_per_magnetic_atom": 0}]}, "ground_state": {"method": "r²SCAN+U+rVV10", "program": "dft", "energy_above_hull_meV_per_atom": 43}, "notes_on_the_results": {"notes": ["By their coarse meshes of k-points, the list's energies can be several meV off.", "Spins are opposed in half of the Mn–Mn pairs at 5.98 Å and in half at 6.81 Å. The spins form alternating (110) layers, 5.4 Å apart.", "This is the lowest state found from nine collinear starts. The list's distances and energies, per Mn, are from rougher runs with fewer k-points, on the structure relaxed from parallel spins. With the full k-points, and relaxed only where that promised a gain, this state lies 1.0 meV per Mn below parallel spins. Relaxing this order promised next to no gain, so its structure is the one to which the parallel start relaxed. The list leaves out further states, from −0.4 up.", "The ground state's band edges weren't searched for again with spin–orbit coupling, so its gap with that may be too wide."]}}